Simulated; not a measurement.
{"material": "Pm-3m KMgH₃(110) on R-3c GaF₃(10-14)", "family": "junctions of semiconductors and insulators", "design": {"substrate": "GaF3", "film": "KMgH3", "fit": 1}, "method": "One abrupt interface between two stoichiometric slabs in vacuum, at 0 K, with the film strained to the substrate. Indices are on the axes of each space group's standard setting. Each crystal was relaxed beforehand in r²SCAN+rVV10 in VASP. The learned potential PET-MAD ranked its faces and endings, and with D3 chose the arrangement, and but for magnetic metals and some other magnets set the film's thinning and inner displacements and each slab's far face, which DFT holds as they are. r²SCAN+rVV10 in our DFT code (PAW, 480 eV, dipole correction) relaxed up to 6 Å on each side of the interface, and the same atoms of each slab alone, for up to three pairs of endings. The values are those of the pair with the highest work of separation less the cost of its two cuts, which is the potential's less what the bare slabs gain in DFT. Band edges are those of the unstrained bulk crystals in HSE06, plus any spin–orbit shift from r²SCAN in VASP, lined up by the atoms' potentials in each slab's middle, and followed to the interface along any field there.", "check_against_measurements": {"summary": "The valence offsets were compared with published measurements on 103 pairs, whatever face was measured, and the conduction offsets on 40, many of them derived from measured gaps. They were 0.91 and 0.93 eV off (root mean square). Half of the valence offsets were within 0.38 eV, but 19 missed by over 1 eV, and the worst by 3.9 eV. Sorted afterwards, those with a face that is said to be made neutral by a partly filled plane, or with a warning of a field, did no better than predicting no change, and those with a gap of over 6 eV were about 1.2 eV off. The work and the dipole are unchecked. About a fifth of the library was added after this comparison: most of its magnets, ordered alloys and semimetals, every crystal of over 24 atoms, and those with Pr, Nd or a noble gas.", "properties": {"valence offset": {"bar": "missed, with a mean error in a change of 0.92 eV, against a bar of 0.35 and 1.76 for predicting no change", "least_change_taken_as_resolved": "0.95 eV"}, "conduction offset": {"bar": "missed, with a mean error in a change of 0.70 eV, against a bar of 0.35 and 1.42 for predicting no change", "least_change_taken_as_resolved": "0.95 eV"}}}, "known_limit": "Our DFT code often warns that a k-mesh, which is shifted off Γ, lacks the crystal's symmetry. For 107 bulk crystals with that warning, the HSE06 gaps were within 0.1 eV of VASP's. Its effect on the slabs is untested.", "warnings": ["Nothing tests how far the two crystals would react in time, or whether this interface could be grown. Other faces, endings or oxygen contents can give very different values."], "caution": "Some of these results are doubtful; see the notes after them.", "substrate": {"formula": "GaF3", "space_group": "R-3c", "lattice_lengths_A": [4.829, 4.829, 13.186], "face": "(10-14)", "cells_in_the_ending": 1, "outer_planes_before_relaxing": "F₂, Ga₂F₂ at 0.9 Å, F₂ at 1.9 Å, F₂ at 2.6 Å", "on_the_relaxed_bare_face": "each element's outermost atom lies at a depth of 0.0 Å for F and 1.5 Å for Ga", "hse06_gap_eV": 7.76, "r2scan_rvv10_gap_without_spin_orbit_coupling_eV": 6.19, "spin_orbit_coupling_included": true, "bare_ionisation_energy_eV": 13.53, "bare_electron_affinity_eV": 5.77}, "film": {"formula": "KMgH3", "space_group": "Pm-3m", "lattice_lengths_A": [3.974, 3.974, 3.974], "face": "(110)", "cells_in_the_ending": 1, "outer_planes_before_relaxing": "H, KMgH at 1.4 Å, H₂ at 2.8 Å (the cut goes through a plane of H₂, and leaves it partly filled, with H)", "on_the_relaxed_bare_face": "each element's outermost atom lies at a depth of 0.0 Å for H, 1.0 Å for K and 1.3 Å for Mg", "note": "The lattice lengths are the unstrained crystal's, and the bare levels the strained film's.", "hse06_gap_eV": 3.62, "r2scan_rvv10_gap_without_spin_orbit_coupling_eV": 3.22, "spin_orbit_coupling_included": false, "bare_ionisation_energy_eV": 5.98, "bare_electron_affinity_eV": 2.36}, "fit": "3 cells of KMgH₃(110) on 2 of GaF₃(10-14), with [1-11] along [20-2-1], in 68.6 Å² and 217 atoms; the film is strained by +3.2% and −0.8% in the plane and −0.1% along its normal", "values": {"valence_offset_eV": 5.1, "conduction_offset_eV": 0.95, "work_of_separation_J_per_m2": 1.79, "shortest_distance_across_A": 1.56, "interface_dipole_eV": -2.46, "alignment": "staggered (type II), with the lower conduction edge in GaF₃ and the higher valence edge in KMgH₃"}, "standard_errors": {}, "definitions": {"valence_offset_eV": "The film's valence edge less the substrate's.", "conduction_offset_eV": "The film's conduction edge less the substrate's.", "work_of_separation_J_per_m2": "The energy to part the interface into two relaxed slabs, with the film still strained.", "shortest_distance_across_A": "The shortest distance between an atom of the substrate and one of the film.", "interface_dipole_eV": "How far joining raises the film's levels against the substrate's, from where a common vacuum level puts them."}, "search": ["the learned potential PET-MAD, with D3's dispersion, relaxed 32 placings, and has a work of separation of 1.93 J/m² for this one", "GaF₃ ends, before relaxing and in one cell of its face, in F₂, Ga₂F₂ at 0.9 Å, F₂ at 1.9 Å, F₂ at 2.6 Å", "KMgH₃ ends, before relaxing and in one cell of its face, in H, KMgH at 1.4 Å, H₂ at 2.8 Å (the cut goes through a plane of H₂, and leaves it partly filled, with H)"], "other_endings": [], "bonding": "shortest distance across 1.56 Å (H–Ga, the film's atom first); contacts within 1.17 times their covalent radii and 0.7 Å of both atoms' shortest: H–Ga 4.4 per nm² at 1.56–1.59 Å, Mg–F 5.8 per nm² at 1.97–2.14 Å, K–F 7.3 per nm² at 2.56–3.01 Å, K–Ga 1.5 per nm² at 3.28 Å", "structure": {"cell_A": [[0.0, 7.1, 0.0], [-9.658, 0.0, 0.0], [0.0, 0.0, 51.2]], "symbols": "F F Ga Ga F F F F F F Ga Ga F F F F F F Ga Ga F F F F F F Ga Ga F F F F F F Ga Ga F F F F F F Ga Ga F F F F F F Ga Ga F F F F F F Ga Ga F F F F F F Ga Ga F F F F F F Ga Ga F F F F F F Ga Ga F F F F F F Ga Ga F F F F F F Ga Ga F F F F F F Ga Ga F F F F H K Mg H H H K Mg H H H K Mg H H H K Mg H H H K Mg H H H K Mg H H H K Mg H H H K Mg H H H K Mg H H H K Mg H H H K Mg H H H K Mg H H H K Mg H H H K Mg H H H K Mg H H H K Mg H H H K Mg H H H K Mg H H H K Mg H H H K Mg H H H K Mg H H", "substrate_atoms": 112, "positions_from_the_learned_potential_A": [[-3.94, 5.49, 6.73], [-0.92, 1.96, 6.77], [-4.88, 1.6, 8.22], [-4.78, 5.15, 8.21], [-4.16, 3.36, 8.32], [-0.65, 6.91, 8.32], [-1.53, 4.6, 9.06], [-3.29, 1.05, 9.06], [-0.93, 1.95, 9.84], [-3.89, 5.5, 9.83], [-2.39, 4.88, 10.76], [-2.44, 1.33, 10.76], [-1.77, 6.67, 10.78], [-3.06, 3.12, 10.78], [-3.97, 0.76, 11.69], [-0.86, 4.31, 11.68], [-3.29, 5.19, 12.4], [-1.54, 1.64, 12.4], [-4.83, 1.06, 13.34], [-4.83, 4.61, 13.34], [-4.17, 2.84, 13.34], [-0.66, 6.39, 13.34], [-1.54, 4.03, 14.28], [-3.29, 0.48, 14.28], [-0.88, 1.38, 14.99], [-3.95, 4.93, 14.99], [-2.41, 4.35, 15.93], [-2.41, 0.8, 15.93], [-1.76, 6.12, 15.93], [-3.07, 2.57, 15.93], [-3.95, 0.22, 16.87], [-0.88, 3.77, 16.87], [-3.29, 4.66, 17.58], [-1.54, 1.11, 17.58], [-4.83, 0.53, 18.52], [-4.83, 4.08, 18.52], [-4.17, 2.31, 18.52], [-0.66, 5.86, 18.52], [-1.52, 3.5, 19.52], [-3.32, 7.08, 19.57], [-0.86, 0.86, 20.19], [-3.95, 4.37, 20.2], [-2.38, 3.84, 21.13], [-2.36, 0.31, 21.15], [-1.77, 5.61, 21.17], [-3.05, 2.08, 21.22], [-3.86, 6.89, 22.23], [-0.9, 3.25, 22.2], [-3.34, 4.2, 22.79], [-1.45, 0.61, 22.78], [-4.8, 0.02, 23.79], [-4.97, 3.6, 23.41], [-4.14, 2.02, 23.89], [-0.7, 5.32, 23.76], [-1.43, 2.98, 24.93], [-3.45, 6.09, 24.87], [-8.77, 5.49, 6.73], [-5.75, 1.96, 6.77], [-0.05, 1.6, 8.22], [-9.6, 5.15, 8.21], [-8.99, 3.36, 8.32], [-5.48, 6.91, 8.32], [-6.36, 4.6, 9.06], [-8.12, 1.05, 9.06], [-5.76, 1.95, 9.84], [-8.72, 5.5, 9.83], [-7.22, 4.88, 10.76], [-7.27, 1.33, 10.76], [-6.6, 6.67, 10.78], [-7.89, 3.12, 10.78], [-8.8, 0.76, 11.69], [-5.69, 4.31, 11.68], [-8.12, 5.19, 12.4], [-6.37, 1.64, 12.4], [-9.66, 1.06, 13.34], [-9.66, 4.61, 13.34], [-9.0, 2.84, 13.34], [-5.49, 6.39, 13.34], [-6.37, 4.03, 14.28], [-8.12, 0.48, 14.28], [-5.71, 1.38, 14.99], [-8.78, 4.93, 14.99], [-7.24, 4.35, 15.93], [-7.24, 0.8, 15.93], [-6.59, 6.12, 15.93], [-7.9, 2.57, 15.93], [-8.78, 0.22, 16.87], [-5.71, 3.77, 16.87], [-8.12, 4.66, 17.58], [-6.37, 1.11, 17.58], [-9.66, 0.53, 18.52], [-9.66, 4.08, 18.52], [-9.0, 2.31, 18.52], [-5.49, 5.86, 18.52], [-6.4, 3.51, 19.42], [-8.15, 7.03, 19.51], [-5.71, 0.83, 20.18], [-8.86, 4.43, 20.19], [-7.33, 3.81, 21.01], [-7.23, 0.26, 21.12], [-6.6, 5.57, 21.11], [-7.94, 2.02, 21.1], [-8.7, 6.77, 22.18], [-5.76, 3.12, 21.88], [-8.07, 4.09, 22.7], [-6.31, 0.64, 22.77], [-9.6, 7.08, 23.8], [-9.58, 3.53, 23.78], [-8.81, 1.76, 23.78], [-5.58, 5.35, 23.59], [-6.12, 3.36, 24.91], [-8.03, 6.3, 24.81], [-0.23, 0.81, 44.47], [-1.01, 5.55, 43.45], [-0.92, 1.79, 43.1], [-9.13, 3.21, 43.11], [-1.84, 3.13, 41.93], [-0.2, 0.74, 41.69], [-9.05, 3.09, 40.39], [-2.59, 4.26, 40.44], [-0.98, 5.43, 40.42], [-0.17, 0.7, 39.02], [-1.78, 3.06, 39.02], [-0.98, 5.43, 37.61], [-0.98, 1.88, 37.61], [-9.03, 3.06, 37.61], [-1.78, 3.06, 36.21], [-0.17, 0.7, 36.21], [-9.03, 3.06, 34.81], [-2.59, 4.25, 34.81], [-0.98, 5.43, 34.81], [-0.17, 0.7, 33.4], [-1.78, 3.06, 33.4], [-0.98, 5.43, 32.0], [-0.98, 1.88, 32.0], [-9.03, 3.06, 32.0], [-1.79, 3.07, 30.67], [-0.18, 0.69, 30.63], [-8.99, 3.09, 29.18], [-2.58, 4.24, 29.27], [-0.96, 5.37, 29.26], [-0.35, 0.54, 27.86], [-1.89, 3.07, 27.89], [-1.06, 5.25, 26.39], [-1.08, 1.82, 26.53], [-9.22, 2.76, 26.81], [-0.58, 0.33, 25.23], [-3.45, 5.55, 44.47], [-4.23, 3.18, 43.45], [-4.14, 6.53, 43.1], [-2.69, 0.84, 43.11], [-5.06, 0.76, 41.93], [-3.42, 5.48, 41.69], [-2.61, 0.73, 40.39], [-5.81, 1.89, 40.44], [-4.2, 3.06, 40.42], [-3.39, 5.43, 39.02], [-5.0, 0.7, 39.02], [-4.2, 3.06, 37.61], [-4.2, 6.62, 37.61], [-2.59, 0.7, 37.61], [-5.0, 0.7, 36.21], [-3.39, 5.43, 36.21], [-2.59, 0.7, 34.81], [-5.81, 1.88, 34.81], [-4.2, 3.06, 34.81], [-3.39, 5.43, 33.4], [-5.0, 0.7, 33.4], [-4.2, 3.06, 32.0], [-4.2, 6.62, 32.0], [-2.59, 0.7, 32.0], [-5.02, 0.7, 30.63], [-3.39, 5.44, 30.64], [-2.59, 0.71, 29.28], [-5.83, 1.91, 29.19], [-4.19, 3.08, 29.3], [-3.35, 5.44, 27.85], [-5.02, 0.73, 27.85], [-4.12, 3.09, 26.5], [-4.14, 6.67, 26.6], [-2.73, 0.87, 26.64], [-5.37, 0.44, 25.19], [-6.67, 3.18, 44.47], [-7.45, 0.81, 43.45], [-7.36, 4.16, 43.1], [-5.91, 5.58, 43.11], [-8.28, 5.5, 41.93], [-6.64, 3.11, 41.69], [-5.83, 5.46, 40.39], [-9.03, 6.63, 40.44], [-7.42, 0.69, 40.42], [-6.61, 3.06, 39.02], [-8.22, 5.43, 39.02], [-7.42, 0.7, 37.61], [-7.42, 4.25, 37.61], [-5.81, 5.43, 37.61], [-8.22, 5.43, 36.21], [-6.61, 3.06, 36.21], [-5.81, 5.43, 34.81], [-9.03, 6.62, 34.81], [-7.42, 0.7, 34.81], [-6.61, 3.06, 33.4], [-8.22, 5.43, 33.4], [-7.42, 0.7, 32.0], [-7.42, 4.25, 32.0], [-5.81, 5.43, 32.0], [-8.21, 5.43, 30.58], [-6.61, 3.06, 30.66], [-5.85, 5.41, 29.17], [-9.03, 6.61, 29.11], [-7.45, 0.71, 29.2], [-6.51, 3.1, 27.84], [-8.21, 5.49, 27.59], [-7.43, 1.22, 26.21], [-7.26, 4.84, 25.92], [-5.66, 5.52, 26.56], [-8.74, 3.91, 25.08]], "relaxed_positions_A": [[-3.94, 5.49, 6.73], [-0.92, 1.96, 6.77], [-4.88, 1.6, 8.22], [-4.78, 5.15, 8.21], [-4.16, 3.36, 8.32], [-0.65, 6.91, 8.32], [-1.53, 4.6, 9.06], [-3.29, 1.05, 9.06], [-0.93, 1.95, 9.84], [-3.89, 5.5, 9.83], [-2.39, 4.88, 10.76], [-2.44, 1.33, 10.76], [-1.77, 6.67, 10.78], [-3.06, 3.12, 10.78], [-3.97, 0.76, 11.69], [-0.86, 4.31, 11.68], [-3.29, 5.19, 12.4], [-1.54, 1.64, 12.4], [-4.83, 1.06, 13.34], [-4.83, 4.61, 13.34], [-4.17, 2.84, 13.34], [-0.66, 6.39, 13.34], [-1.54, 4.03, 14.28], [-3.29, 0.48, 14.28], [-0.88, 1.38, 14.99], [-3.95, 4.93, 14.99], [-2.41, 4.35, 15.93], [-2.41, 0.8, 15.93], [-1.76, 6.12, 15.93], [-3.07, 2.57, 15.93], [-3.95, 0.22, 16.87], [-0.88, 3.77, 16.87], [-3.29, 4.66, 17.58], [-1.54, 1.11, 17.58], [-4.83, 0.53, 18.52], [-4.83, 4.08, 18.52], [-4.17, 2.31, 18.52], [-0.66, 5.86, 18.52], [-1.51, 3.51, 19.5], [-3.32, 7.09, 19.55], [-0.88, 0.86, 20.16], [-3.93, 4.37, 20.16], [-2.37, 3.84, 21.14], [-2.36, 0.31, 21.17], [-1.77, 5.62, 21.12], [-3.03, 2.08, 21.17], [-3.87, 6.92, 22.21], [-0.9, 3.27, 22.18], [-3.34, 4.21, 22.76], [-1.43, 0.6, 22.75], [-4.8, 0.03, 23.8], [-4.98, 3.62, 23.42], [-4.13, 2.04, 23.84], [-0.69, 5.32, 23.71], [-1.42, 2.96, 24.91], [-3.47, 6.12, 24.85], [-8.77, 5.49, 6.73], [-5.75, 1.96, 6.77], [-0.05, 1.6, 8.22], [-9.6, 5.15, 8.21], [-8.99, 3.36, 8.32], [-5.48, 6.91, 8.32], [-6.36, 4.6, 9.06], [-8.12, 1.05, 9.06], [-5.76, 1.95, 9.84], [-8.72, 5.5, 9.83], [-7.22, 4.88, 10.76], [-7.27, 1.33, 10.76], [-6.6, 6.67, 10.78], [-7.89, 3.12, 10.78], [-8.8, 0.76, 11.69], [-5.69, 4.31, 11.68], [-8.12, 5.19, 12.4], [-6.37, 1.64, 12.4], [-9.66, 1.06, 13.34], [-9.66, 4.61, 13.34], [-9.0, 2.84, 13.34], [-5.49, 6.39, 13.34], [-6.37, 4.03, 14.28], [-8.12, 0.48, 14.28], [-5.71, 1.38, 14.99], [-8.78, 4.93, 14.99], [-7.24, 4.35, 15.93], [-7.24, 0.8, 15.93], [-6.59, 6.12, 15.93], [-7.9, 2.57, 15.93], [-8.78, 0.22, 16.87], [-5.71, 3.77, 16.87], [-8.12, 4.66, 17.58], [-6.37, 1.11, 17.58], [-9.66, 0.53, 18.52], [-9.66, 4.08, 18.52], [-9.0, 2.31, 18.52], [-5.49, 5.86, 18.52], [-6.4, 3.51, 19.4], [-8.15, 7.04, 19.49], [-5.73, 0.84, 20.14], [-8.84, 4.43, 20.16], [-7.31, 3.81, 21.01], [-7.24, 0.26, 21.13], [-6.6, 5.58, 21.04], [-7.93, 2.02, 21.04], [-8.71, 6.77, 22.15], [-5.74, 3.14, 21.85], [-8.06, 4.1, 22.67], [-6.3, 0.64, 22.72], [-9.57, 7.07, 23.82], [-9.58, 3.53, 23.79], [-8.81, 1.75, 23.72], [-5.56, 5.37, 23.52], [-6.12, 3.37, 24.88], [-8.02, 6.25, 24.79], [-0.25, 0.83, 44.51], [-1.03, 5.57, 43.5], [-0.93, 1.81, 43.15], [-9.15, 3.23, 43.16], [-1.86, 3.15, 41.98], [-0.22, 0.76, 41.74], [-9.07, 3.11, 40.44], [-2.61, 4.28, 40.48], [-0.99, 5.45, 40.47], [-0.19, 0.72, 39.06], [-1.8, 3.08, 39.06], [-1.0, 5.45, 37.66], [-1.0, 1.9, 37.66], [-9.04, 3.08, 37.66], [-1.8, 3.08, 36.26], [-0.19, 0.72, 36.26], [-9.04, 3.08, 34.85], [-2.6, 4.27, 34.85], [-1.0, 5.45, 34.85], [-0.19, 0.72, 33.45], [-1.8, 3.08, 33.45], [-1.0, 5.45, 32.05], [-1.0, 1.9, 32.05], [-9.04, 3.08, 32.05], [-1.8, 3.08, 30.67], [-0.19, 0.71, 30.64], [-9.01, 3.1, 29.23], [-2.59, 4.25, 29.3], [-0.97, 5.39, 29.25], [-0.35, 0.54, 27.84], [-1.91, 3.09, 27.88], [-1.05, 5.27, 26.41], [-1.08, 1.85, 26.56], [-9.2, 2.81, 26.8], [-0.57, 0.35, 25.21], [-3.46, 5.57, 44.51], [-4.24, 3.2, 43.5], [-4.15, 6.55, 43.15], [-2.71, 0.86, 43.16], [-5.08, 0.78, 41.98], [-3.44, 5.5, 41.74], [-2.63, 0.75, 40.44], [-5.83, 1.91, 40.48], [-4.21, 3.08, 40.47], [-3.41, 5.45, 39.06], [-5.02, 0.72, 39.06], [-4.21, 3.08, 37.66], [-4.21, 6.63, 37.66], [-2.6, 0.72, 37.66], [-5.02, 0.72, 36.26], [-3.41, 5.45, 36.26], [-2.6, 0.72, 34.85], [-5.82, 1.9, 34.85], [-4.21, 3.08, 34.85], [-3.41, 5.45, 33.45], [-5.02, 0.72, 33.45], [-4.21, 3.08, 32.05], [-4.21, 6.63, 32.05], [-2.6, 0.72, 32.05], [-5.03, 0.72, 30.63], [-3.4, 5.46, 30.64], [-2.61, 0.72, 29.32], [-5.85, 1.94, 29.23], [-4.21, 3.1, 29.28], [-3.35, 5.45, 27.84], [-5.05, 0.76, 27.82], [-4.14, 3.1, 26.54], [-4.15, 6.69, 26.61], [-2.72, 0.87, 26.61], [-5.41, 0.49, 25.16], [-6.68, 3.2, 44.51], [-7.46, 0.83, 43.5], [-7.37, 4.18, 43.15], [-5.93, 5.59, 43.16], [-8.3, 5.52, 41.98], [-6.66, 3.13, 41.74], [-5.85, 5.48, 40.44], [-9.05, 6.65, 40.48], [-7.43, 0.71, 40.47], [-6.63, 3.08, 39.06], [-8.24, 5.45, 39.06], [-7.43, 0.72, 37.66], [-7.43, 4.27, 37.66], [-5.82, 5.45, 37.66], [-8.24, 5.45, 36.26], [-6.63, 3.08, 36.26], [-5.82, 5.45, 34.85], [-9.04, 6.63, 34.85], [-7.43, 0.72, 34.85], [-6.63, 3.08, 33.45], [-8.24, 5.45, 33.45], [-7.43, 0.72, 32.05], [-7.43, 4.27, 32.05], [-5.82, 5.45, 32.05], [-8.22, 5.45, 30.58], [-6.63, 3.09, 30.65], [-5.87, 5.43, 29.21], [-9.06, 6.63, 29.17], [-7.46, 0.74, 29.19], [-6.54, 3.14, 27.79], [-8.23, 5.53, 27.6], [-7.47, 1.11, 26.34], [-7.28, 4.76, 26.01], [-5.67, 5.52, 26.52], [-8.71, 3.9, 25.05]], "largest_force_eV_per_A": 0.047}, "notes_on_the_results": {"warnings": ["KMgH₃'s bare levels, and so the dipole, are those of its partly filled plane, and may be far from a real surface's. So may the line-up, where the crystals hardly bond.", "The joined cell has rearranged, moving an atom of H in KMgH₃ by 2.9 Å, and another search could end elsewhere.", "The calculated cell of GaF₃ differs in shape from its measured one by over 5%, so the fit and the strains may not be the real crystal's."]}, "run_times": ["structure search with the learned potential PET-MAD and D3 (217 atoms): 815 s on 16 vCPUs (Intel Xeon).", "r²SCAN+rVV10 potentials and edges of a bulk crystal in our DFT code, 2 runs (5 to 8 atoms): 7 s each on 16 vCPUs (AMD EPYC).", "HSE06 band edges of a bulk crystal in our DFT code, 2 runs (5 to 8 atoms): 4 to 15 s each on 16 vCPUs (Intel Xeon).", "r²SCAN+rVV10 relaxation of a slab in our DFT code, 3 runs (105 to 217 atoms): 62 to 448 s each on 16 vCPUs (Intel Xeon).", "r²SCAN+rVV10 single point of a slab in our DFT code, 3 runs (105 to 217 atoms): 46 to 303 s each on 16 vCPUs (Intel Xeon)."]}